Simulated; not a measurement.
{"formula": "Cu2GaCrO4", "space_group": "P-3m1", "property": "surface energy and band edges", "of": {"face": "(0 1 -1 1)", "termination": "half a plane of O, with half a plane of CuO at 0.41 Å, half a plane of Ga at 0.62 Å, half a plane of CuO at 0.82 Å, half a plane of O at 1.23 Å and Cr at 1.87 Å beneath it as cut"}, "method": {"name": "r²SCAN+U (U = 1 eV on Cr) on a slab", "program": "dft", "known_error": "Magnets with a gap are untested, and on ten faces of other crystals ionisation energies were on average 0.8 eV too low in r²SCAN and 0.4 eV off in HSE06, and up to 1.7 and 1.1 too low. No slab in those tests had a U."}, "notes": ["The slab was started in the crystal's magnetic order, and no other was tried at the face.", "The band edges are the crystal's own, and leave out the face's states in the gap.", "The moments are sizes, for each element's outermost atoms, however deep those lie. Each is within a sphere whose radius is about 0.4 of its atom's shortest bond, so a change in that bond at the face changes the value by that alone.", "The cut isn't flat, but goes round some atoms.", "The cut breaks 8.7 Cr–O (1.99 Å) and 5.8 Ga–O (1.99 Å) bonds per nm², for the two new faces together.", "With a U, the d or f electrons at a face may have several states, and no other was sought.", "The slab is bare and stoichiometric. A learned potential (PET-OMat) chose its cut and starting positions, from which r²SCAN+U relaxed it, with its middle held. A reconstruction may have been missed.", "The remaining notes are on the crystal's structure and ground state.", "In our tests on oxides, the gap in r²SCAN with a U missed measured ones by 0.5 eV on average, and was about as often too wide as too narrow.", "r²SCAN+U can choose the wrong magnetic order, or give one to a crystal that really has none."], "caution": "The crystal's structure or ground state is in some doubt; see the notes after the results.", "values": {"surface_energy_J_per_m2": 1.42, "ionisation_energy_eV": 5.34, "electron_affinity_eV": 3.64, "gap_at_face_eV": 0.99, "filled_surface_states_above_valence_top_eV": 0.34, "empty_surface_states_below_conduction_bottom_eV": 0.36, "tensile_surface_stress_averaged_over_directions_N_per_m": 0.8, "outer_atoms_move_out_from_slab_middle_A": {"O": -0.01}, "moment_within_spheres_of_topmost_atoms_μB": {"Cr": 2.24}, "their_moment_within_spheres_in_the_crystal_μB": {"Cr": 2.44}}, "structure": {"cell": {"a": 2.969, "c": 11.415}, "sites": [["Cu", "2d", "1/3", "2/3", 0.2505], ["Ga", "1a", 0, 0, 0], ["Cr", "1b", 0, 0, 0.5], ["O", "2d", "1/3", "2/3", 0.0883], ["O", "2d", "1/3", "2/3", 0.4112]], "relaxed_in": "r²SCAN+U (U = 1 eV on Cr)", "starting_structure": "a calculated one from the Open Quantum Materials Database", "slab": {"atoms": 224, "thickness_A": 17.6, "surface_cell": {"a": 5.93, "b": 23.4, "gamma": 90.0}}}, "ground_state": {"method": "r²SCAN+U", "program": "dft", "energy_above_hull_meV_per_atom": 0, "magnetic_order": "antiferromagnetic"}, "notes_on_the_results": {"notes": ["HSE06 wasn't run on this slab, and so gives no band edges, but it gives the crystal a gap of 2.85 eV.", "Another cut of this face gives 1.39 J/m².", "The remaining notes are on the crystal's structure and ground state.", "In its magnetic order, a distortion shifts atoms by up to 0.01 Å, which is averaged out in the structure that is given."]}, "run_times": {"this_property": ["The learned potential PET-OMat, first guess at the structure, which DFT may not use (32 atoms): 8 s on 4 vCPUs (AMD EPYC).", "The learned potential PET-OMat, screening and relaxations of candidate slabs, 6 runs: from 8 s (at most 96 atoms) to 8.4 min (at most 179 atoms, 7 faces) on 16 vCPUs, summing to 22 min.", "r²SCAN+U relaxation in a fixed cell, 9 runs (spin-polarised, cell with vacuum): from 50 s (64 atoms, 6 k-points, 4 steps) to 7.8 min (224 atoms, 4 k-points, 3 steps) on 16 vCPUs (AMD EPYC), summing to 44 min.", "r²SCAN+U relaxation in a fixed cell, 2 runs (14 k-points, spin-polarised, cell with vacuum, 4 steps): 12 min (160 atoms) and 24 min (224 atoms) on 32 vCPUs.", "r²SCAN+U single point, 12 runs (spin-polarised): from 19 s (32 atoms, 40 k-points) to 12 min (224 atoms, 10 k-points, cell with vacuum) on 16 vCPUs (AMD EPYC), summing to 62 min.", "r²SCAN+U single point, 3 runs (spin-polarised, cell with vacuum): from 9.2 min (224 atoms, 10 k-points) to 28 min (224 atoms, 30 k-points) on 32 vCPUs (AMD EPYC), summing to 55 min.", "r²SCAN+U single point with band energies, 4 runs (spin-polarised): from 11 s (32 atoms, 25 k-points, bands at 1 k-point) to 21 min (224 atoms, 10 k-points, bands at 14 k-points, cell with vacuum) on 16 vCPUs (AMD EPYC), summing to 38 min.", "r²SCAN+U single point with band energies (224 atoms, 10 k-points, bands at 13 k-points, spin-polarised, cell with vacuum): 20 min on 32 vCPUs (AMD EPYC).", "HSE06 single point with band energies (32 atoms, 25 k-points, bands at 4 k-points, spin-polarised): 2.2 min on 16 vCPUs (AMD EPYC).", "HSE06 single point (64 atoms, 6 k-points, spin-polarised, cell with vacuum): 6.6 min on 16 vCPUs (AMD EPYC).", "Together these used 106 vCPU-hours.", "These runs were for 5 cuts of its faces together."]}}